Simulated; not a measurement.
{"formula": "PtSiP", "space_group": "P2_1", "property": "orbital make-up of the electronic states", "method": {"name": "r²SCAN, with Löwdin's projections of the states", "program": "our DFT code", "known_error": "In our tests on 61 crystals, our DFT code and VASP agreed within 0.05 eV on a centre and 1 point on a share nine times in ten, but another choice of orbitals often changes a share by 10 to 60% of itself, and typically moves a centre by 0.1 eV, or by 0.3 for an early metal's d and 0.7 for a metal's p."}, "notes": ["Our DFT code projects the states on free atoms' orbitals, made orthogonal by Löwdin's method, and our own script averages over energy, so counts and shares are approximate.", "A shell's centre is the mean energy of the middle 80% of its filled states, over all its element's atoms, and its marks are the means around their 10% and 90% points. Its count includes its share of the bonds, so a formally empty shell has one too.", "Energies are from the valence-band top, and states are counted down to −12 eV, or −17 for Si 3p and P 3p. A shell may have gaps between its marks, so its centre is a mean and needn't be a level. Weight in a distant band can pull a mark far out, and the centre too.", "The shares of the highest filled and the lowest empty state are means over any states that are degenerate with them. Those within 0.3 eV can differ, since a flatter band nearby can outweigh that state.", "The rest of the states lies in shells that aren't named, such as most elements' outer s, or in no orbital, as between the atoms. Most metals' empty p shells aren't projected on, so their neighbours' counts and shares take in part of that weight.", "These states are calculated without spin–orbit coupling, which would split Pt 5d."], "caution": "The crystal's structure or ground state is in some doubt; see the notes after the results.", "structure": {"cell": {"a": 5.906, "b": 5.948, "c": 6.013, "beta": 113.26}, "sites": [["Pt", "2a", 0.2272, 0, 0.4615], ["Pt", "2a", 0.2355, 0.5007, 0.9592], ["Si", "2a", 0.1659, 0.875, 0.0603], ["Si", "2a", 0.3397, 0.3766, 0.381], ["P", "2a", 0.1671, 0.6203, 0.56], ["P", "2a", 0.3393, 0.119, 0.8779]], "relaxed_in": "r²SCAN", "starting_structure": "a calculated one from the Alexandria database"}, "values": {"filled_shells": {"Pt 5d": {"electrons_per_atom": 8.7, "centre_eV": -4.85, "lower_mark_eV": -7.2, "upper_mark_eV": -2.8}, "Si 3p": {"electrons_per_atom": 2.6, "centre_eV": -4.07, "lower_mark_eV": -9.4, "upper_mark_eV": -1.0}, "P 3p": {"electrons_per_atom": 3.5, "centre_eV": -4.2, "lower_mark_eV": -8.0, "upper_mark_eV": -1.0}}, "shares_within_0.3_eV_of_the_valence_band_top_percent": {"P 3p": 47, "Si 3p": 34, "Pt 5d": 7, "the rest": 12}, "shares_within_0.3_eV_of_the_conduction_band_bottom_percent": {"P 3p": 36, "Pt 5d": 30, "Si 3p": 23, "the rest": 12}, "shares_of_the_highest_filled_state_percent": {"P 3p": 49, "Si 3p": 35, "Pt 5d": 5, "the rest": 11}, "shares_of_the_lowest_empty_state_percent": {"P 3p": 33, "Pt 5d": 31, "Si 3p": 26, "the rest": 11}}, "ground_state": {"method": "r²SCAN", "program": "our DFT code", "energy_above_hull_meV_per_atom": 43, "magnetic_order": "none"}, "notes_on_the_results": {"notes": ["The remaining notes are on the crystal's structure and ground state.", "Another structure of this formula, one built by analogy with a form of PtSiSb, in space group Pbca, lies 8 meV per atom below the crystal.", "In r²SCAN, a gap as narrow as this crystal's is often half the real one, or less."]}, "run_times": {"this_property": ["Our DFT code, r²SCAN single point with density of states (12 atoms, 180 k-points, 10×10×10 k-mesh for the density of states): 31 s on 16 vCPUs (AMD EPYC)."]}}